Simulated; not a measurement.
{"formula": "K2PuO4", "space_group": "I4/mmm", "property": "relaxed structure and formation energy", "method": {"name": "r²SCAN", "program": "dft", "known_error": "On compounds of Pa to Cm in our tests, with or without rVV10, it missed over 50 measured formation enthalpies by 0.07 to 0.08 eV per atom and 147 volumes by 2.2% on average."}, "notes": ["A learned potential took the relaxation's first steps, and DFT finished it. No distortion of lower symmetry was looked for, except any that an order of spins or orbitals brings, so the crystal may be unstable against one.", "The values with spin–orbit coupling rest on a further run, with no atom moved and the spins started along c. All the others leave it out. With Pa to Cm we haven't tested the coupling's effect on the formation energy against measurement, and it can differ much between functionals and between programs.", "The hull is built from a list of measured and predicted phases of these elements, in the same method. Most of those were relaxed by a learned potential and then loosely by DFT, which in a few left the potential's cell as it was.", "In our tests the cohesive energies of Th to Cm missed by up to 1 eV per atom.", "The density takes Pu's mass number as 244.", "A label such as O1 counts that element's sites, in the structure's order.", "The formation energy is relative to bcc K, distorted δ-Pu (not its usual form, antiferromagnetic in r²SCAN, unlike the real metal) and O₂ molecules.", "Our list of phases has no other structure of this formula, so none was compared.", "The relaxed crystal is itself among the listed phases, one from the Materials Project.", "A partly filled 5f shell has several states in r²SCAN, and a calculation can end in one that is up to 0.1 eV per atom above the lowest, with another gap and another ranking of the magnetic orders.", "The moments on plutonium are the spins alone, without the orbital moment, which opposes the spin and is usually as large or larger. The real moments on plutonium, and their order, may be quite different, or they may vanish.", "Plutonium has no stable isotope, so this crystal is radioactive.", "Its gap is called direct or indirect in the zone of the magnetic cell, which is twice as large as the crystal's primitive cell and folds its bands. r²SCAN puts the filled 5f levels of plutonium too high and the empty ones too low, so the real gap may be much wider than r²SCAN's, as it was by 1.5 to 2 eV in our tests of three dioxides.", "Its two gaps alone don't show whether spin–orbit coupling has inverted the bands.", "With spin–orbit coupling a gap in r²SCAN is usually too narrow, unless the bands are inverted, so it needn't be nearer the real one than the gap without.", "r²SCAN can choose the wrong magnetic order, or give one to a crystal that really has none."], "values": {"formation_energy_eV_per_atom": -2.475, "energy_above_hull_meV_per_atom": 0, "cohesive_energy_eV_per_atom": 4.8, "band_gap_eV": 0.54, "gap_is_direct": false, "least_direct_gap_eV": 0.74, "density_g_per_cm3": 5.3, "volume_Å3_per_atom": 17.28, "magnetic_order": "antiferromagnetic", "kind_of_order_is_decided_in_this_method": true, "net_moment_μB_per_formula_unit": 0.0, "formation_energy_with_spin_orbit_eV_per_atom": -2.534, "band_gap_with_spin_orbit_eV": 0.23, "dimensions_of_bonding": 3, "is_polar": false, "nearest_neighbours_Å": {"Pu–O": 1.88, "K–O": 2.71}, "neighbours": {"K": "9 O (1 at 2.71, 4 at 2.89 and 4 at 3.05 Å)", "Pu": "6 O (2 at 1.88 and 4 at 2.16 Å, the nearest two 180° apart) [PuO₆ octahedron, uneven bonds]", "O1": "2 Pu at 2.16 Å (180° apart) and 4 K at 2.89 Å", "O2": "1 Pu at 1.88 Å and 5 K (1 at 2.71 and 4 at 3.05 Å)"}, "shortest_distances_of_other_pairs_Å": {"K–Pu": 3.6, "K–K": 3.84}, "lowest_mixture_of_other_formulas": [{"formula": "K5PuO6", "space_group": "C2/m", "share_of_atoms": 0.49, "formation_energy_eV_per_atom": -2.114, "structure_is_from": "Alexandria"}, {"formula": "K2Pu2O7", "space_group": "P-1", "share_of_atoms": 0.449, "formation_energy_eV_per_atom": -2.639, "structure_is_by_analogy": true}, {"formula": "PuO2", "space_group": "Fm-3m", "share_of_atoms": 0.061, "formation_energy_eV_per_atom": -3.581, "structure_is_from": "the Materials Project"}], "energy_above_that_mixture_meV_per_atom": -35}, "structure": {"cell": {"a": 4.311, "c": 13.021}, "sites": [["K", "4e", 0, 0, 0.3524], ["Pu", "2a", 0, 0, 0], ["O", "4c", 0, 0.5, 0], ["O", "4e", 0, 0, 0.1445]], "relaxed_in": "r²SCAN", "before_relaxation": {"source": "a calculated one from the Materials Project", "space_group": "I4/mmm", "cell": {"a": 4.292, "c": 13.093}, "sites": [["K", "4e", 0, 0, 0.3513], ["Pu", "2a", 0, 0, 0], ["O", "4c", 0, 0.5, 0], ["O", "4e", 0, 0, 0.145]]}}, "notes_on_the_results": {"notes": ["Through its 6 O, Pu shares corners with 4 Pu (Pu–O–Pu 180°). That count leaves out K."]}, "run_times": {"relaxation_and_ground_state": ["r²SCAN single point, 14 runs: from 4 s (7 atoms, 243 k-points, light settings) to 77 s (14 atoms, 400 k-points, spin-polarised) on 4 vCPUs, summing to 5.5 min.", "r²SCAN single point, 7 runs (14 atoms, spin-polarised, light settings): from 10 s to 35 s (both of those: 128 k-points) on 16 vCPUs, summing to 2.7 min.", "r²SCAN relaxation (7 atoms, 288 k-points, spin-polarised, 6 steps): 90 s on 4 vCPUs (Intel Xeon 6975P-C).", "r²SCAN relaxation (14 atoms, 96 k-points, spin-polarised, 5 steps): 22 s on 16 vCPUs (AMD EPYC).", "r²SCAN single point with band energies, 3 runs (14 atoms, spin-polarised): from 30 s (48 k-points, bands at 12 k-points) to 3.5 min (400 k-points, bands at 116 k-points) on 4 vCPUs, summing to 5.2 min.", "r²SCAN+SOC single point with band energies, 2 runs (14 atoms, 48 k-points): 4.2 min (bands at 12 k-points) and 11 min (with a search for the band edges over many further k-points) on 4 vCPUs.", "Together these used 2.6 vCPU-hours."]}}